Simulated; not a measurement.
{"formula": "Ba2CaCr2O6", "space_group": "I4/mmm", "property": "altermagnetism and spin splitting", "method": {"name": "r²SCAN+U (U = 1 eV on Cr)", "program": "dft", "known_error": "Its classing of a given order agreed with a second analysis for all 137 antiferromagnets in our tests, so it is as sure as the calculated order and structure."}, "notes": ["In the calculated order, spins are opposed in all of the Cr–Cr pairs at 3.70 Å and in none at 3.93 Å. The real crystal's pattern can be another.", "The remaining notes are on the crystal's structure and ground state.", "In our tests on oxides, the gap in r²SCAN with a U missed measured ones by 0.5 eV on average, and was about as often too wide as too narrow.", "r²SCAN+U can choose the wrong magnetic order, or give one to a crystal that really has none."], "structure": {"cell": {"a": 3.926, "c": 20.15}, "sites": [["Ba", "4e", 0, 0, 0.1776], ["Ca", "2a", 0, 0, 0], ["Cr", "4e", 0, 0, 0.4081], ["O", "4e", 0, 0, 0.3141], ["O", "8g", 0, 0.5, 0.0758]], "relaxed_in": "r²SCAN+U (U = 1 eV on Cr)", "starting_structure": "a calculated one from the Open Quantum Materials Database"}, "values": {"is_altermagnet": false, "largest_spin_moment_within_a_sphere_μB": 2.34}, "ground_state": {"method": "r²SCAN+U", "program": "dft", "energy_above_hull_meV_per_atom": 39, "magnetic_order": "antiferromagnetic"}, "notes_on_the_results": {"notes": ["It isn't an altermagnet, since an inversion takes one spin's atoms to the other's, which makes the two spins' bands the same at every k-point. None of the orders that were searched is one."]}}